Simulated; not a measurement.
{"formula": "Ba2MgF6", "space_group": "P2_1/c", "property": "spin–orbit splittings at the band edges", "method": {"name": "r²SCAN with spin–orbit coupling", "program": "dft", "known_error": "In our tests on 11 semiconductors with no atom heavier than tellurium, r²SCAN's split-off energies were typically 5% under the measured ones (in Carrier and Wei, arXiv:cond-mat/0403409), while its gaps are usually too narrow, and its spin splittings have had only one test against measurement (Sakano et al., arXiv:1205.3005)."}, "notes": ["The bands, and so the gap, were made self-consistent with spin–orbit coupling, with no atom moved.", "The crystal has an inversion, which with time reversal keeps every level twofold, so no band's spins are split.", "Coordinates of k are in the reciprocal axes of the conventional cell.", "The remaining notes are on the crystal's structure and ground state.", "The gap of a halide in r²SCAN is typically 25 to 35% too narrow, by our tests."], "caution": "The crystal's structure or ground state is in some doubt; see the notes after the results.", "structure": {"cell": {"a": 5.588, "b": 6.8, "c": 9.452, "beta": 121.46}, "sites": [["Ba", "4e", 0.2806, 0.0923, 0.7374], ["Mg", "2a", 0, 0, 0], ["F", "4e", 0.1377, 0.0397, 0.2357], ["F", "4e", 0.1961, 0.7368, 0.0566], ["F", "4e", 0.336, 0.1414, 0.0378]], "relaxed_in": "r²SCAN", "starting_structure": "a calculated one from the Alexandria database"}, "values": {"r²SCAN_gap_without_the_coupling_eV": 7.81, "r²SCAN_gap_with_the_coupling_eV": 7.8, "valence_top_at": "near k = (0.25, 0.5, −0.17)", "conduction_bottom_at": "Γ", "valence_spin_splitting_meV": 0, "valence_spin_splitting_coefficient_α_eV_Å": 0, "conduction_spin_splitting_meV": 0, "conduction_spin_splitting_coefficient_α_eV_Å": 0}, "ground_state": {"method": "r²SCAN", "program": "dft", "energy_above_hull_meV_per_atom": 51, "magnetic_order": "none"}, "notes_on_the_results": {"notes": ["Without the coupling, neither edge is a threefold level that lies clear of the other bands, so no split-off energy is given.", "The remaining notes are on the crystal's structure and ground state.", "Another structure of this formula, one from Alexandria in space group I4/mmm, lies 44 meV per atom below the crystal."]}, "run_times": {"this_property": ["r²SCAN+SOC single point with band energies (18 atoms, 36 k-points, with a search for the band edges over many further k-points): 16 s on 16 vCPUs (AMD EPYC)."]}}